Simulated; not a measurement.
{"formula": "La2AgGaS5", "space_group": "Cmc2_1", "property": "band gap under pressure", "method": {"name": "r²SCAN, from cells of slightly less and more volume with the shape and atoms relaxed, at 0 K", "program": "dft", "known_error": "In our tests of r²SCAN on nine mostly stiff crystals without moments, the gap's dE/d ln V was on average 1.0 eV from the measured one and its dE/dP 7 meV per GPa, though a soft crystal's error per GPa can be many times that."}, "notes": ["The remaining notes are on the crystal's structure and ground state.", "r²SCAN puts Cu's and Ag's filled d levels too high, so such a compound's gap is typically 0.6 to 1.1 eV too narrow, and can close."], "values": {"gap_slope_with_pressure_meV_per_GPa": -21.0, "gap_slope_with_log_volume_eV": 1.35, "least_direct_gap_slope_with_log_volume_eV": 1.61, "hydrostatic_bulk_modulus_GPa": 64.2}, "structure": {"cell": {"a": 3.954, "b": 17.635, "c": 11.471}, "sites": [["Ag", "4a", 0, 0.2261, 0], ["La", "4a", 0, 0.1215, 0.34], ["La", "4a", 0, 0.128, 0.7231], ["Ga", "4a", 0, 0.4341, 0.5735], ["S", "4a", 0, 0.0409, 0.9701], ["S", "4a", 0, 0.2916, 0.3473], ["S", "4a", 0, 0.3194, 0.6642], ["S", "4a", 0, 0.3674, 0.0266], ["S", "4a", 0, 0.4982, 0.7475]], "relaxed_in": "r²SCAN", "starting_structure": "a calculated one from the Alexandria database"}, "ground_state": {"method": "r²SCAN", "program": "dft", "energy_above_hull_meV_per_atom": 42, "band_gap_eV": 1.51, "magnetic_order": "none"}, "notes_on_the_results": {"notes": ["With 2% less and more volume (steps of 0.02 in ln V), and the shape and atoms relaxed, the pressure changes by +1.35 and −1.22 GPa, which is a bulk modulus of 64.2 GPa. Each 1% of volume changes a by 0.17%, b by 0.55% and c by 0.29%.", "The r²SCAN gap changes by −26 meV when squeezed and by +28 meV when stretched, so dE/d ln V is 1.35 eV and dE/dP is −21.0 meV per GPa.", "The least direct gap changes by −31 meV when squeezed and by +34 meV when stretched, so its dE/d ln V is 1.61 eV and its dE/dP is −25.1 meV per GPa."]}, "run_times": {"this_property": ["r²SCAN relaxation in a fixed cell, 6 runs (18 atoms, 120 k-points): from 30 s to 83 s (both of those: 6 steps) on 16 vCPUs, summing to 4.8 min.", "r²SCAN single point with band energies, 3 runs (18 atoms, 24 k-points, bands at 57 k-points): 24 to 32 s each on 16 vCPUs (Intel Xeon), summing to 80 s.", "Together these used 99 vCPU-minutes."]}}